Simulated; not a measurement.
{"formula": "Hf2TaFe3", "space_group": "P4/mmm", "property": "electric field gradients and quadrupole couplings", "method": {"name": "r²SCAN", "program": "dft", "known_error": "In our tests on 74 crystals, none a known magnet or with a U, 83 quadrupole couplings lay typically 10% from the measured ones, but small ones can be far off, and in four salts with nearly degenerate d orbitals Fe's Mössbauer splittings were mostly 1.6 to 3 times too large."}, "notes": ["The gradients are for atoms at rest. Vzz is the tensor's principal value of largest size. A coupling is the size of eQVzz/h, for the isotope's tabulated quadrupole moment Q (Stone, IAEA, INDC(NDS)-0833, 2021). A site's number counts its element's sites in the structure's order.", "Spin–orbit coupling is left out, which can move the gradients at and beside Hf and Ta. In our tests it moved some heavy elements' by next to nothing, and Bi's in Bi₂Se₃ by over half.", "The gradients are those of the magnetic state, whose order, uneven filling of the orbitals or slight distortion can give a site a gradient or an asymmetry that the structure's symmetry forbids. Where it makes a site's atoms differ, the largest is given. An NQR line leaves out the hyperfine field of that order, which would split it.", "The remaining notes are on the crystal's structure and ground state.", "r²SCAN puts the magnetic metals Cr, Fe and Co too low in energy beside many of their compounds, so one that has been made can seem unstable, most of all where that element is among its competing phases.", "r²SCAN can give a metal moments that are too large, or that the real one lacks, and can choose the wrong order."], "caution": "Some of these results are doubtful; see the notes after them.", "structure": {"cell": {"a": 3.096, "c": 9.44}, "sites": [["Hf", "2g", 0, 0, 0.3328], ["Ta", "1a", 0, 0, 0], ["Fe", "1d", 0.5, 0.5, 0.5], ["Fe", "2h", 0.5, 0.5, 0.156]], "relaxed_in": "r²SCAN", "starting_structure": "a calculated one from the Alexandria database"}, "values": {"sites": {"Hf": {"Vzz_1e21_V_per_m2": -5.03, "asymmetry": 0.94, "Vzz_axis": "along c", "isotope": "177Hf", "quadrupole_coupling_size_MHz": 410, "highest_NQR_line_MHz": 79.6}, "Ta": {"Vzz_1e21_V_per_m2": -4.53, "asymmetry": 0.14, "isotope": "181Ta", "quadrupole_coupling_size_MHz": 347, "highest_NQR_line_MHz": 74.2}, "Fe1": {"Vzz_1e21_V_per_m2": 1.71, "asymmetry": 0.49}, "Fe2": {"Vzz_1e21_V_per_m2": -0.59, "asymmetry": 0.92}}}, "ground_state": {"method": "r²SCAN", "program": "dft", "energy_above_hull_meV_per_atom": 87, "magnetic_order": "antiferromagnetic"}, "notes_on_the_results": {"notes": ["At Ta, Fe1 and Fe2, a coarser mesh of k-points may change the gradient by up to a quarter, or by 0.04 × 10²¹ V/m² where it is small.", "Where the asymmetry is near 1, Vzz's sign and axis say little.", "The remaining notes are on the crystal's structure and ground state.", "In its magnetic order, a distortion strains the crystal by up to 1.0%, which is averaged out in the structure that is given."]}, "run_times": {"this_property": ["r²SCAN single point with electric field gradients, 2 runs (12 atoms, spin-polarised): 2.2 min (480 k-points) and 3.0 min (1,040 k-points) on 16 vCPUs (Intel Xeon)."]}}